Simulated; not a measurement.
{"formula": "Pd3AuSb8", "space_group": "R-3", "property": "Bader charges", "method": {"name": "r²SCAN, with Bader's analysis of the density", "program": "our DFT code", "known_error": "In our tests on over 100 crystals, our DFT code's and VASP's mean charges of an element differed by 0.01 e in the median, and by about 0.3 e at most, in perchlorates, where our DFT code's match a calculation with all the electrons."}, "notes": ["Sites are numbered by element in the order of the structure's list, and are given only where an element's atoms differ by 0.05 e or more.", "A Bader charge is not an oxidation state: in a salt it's usually smaller, and in an alloy it also counts how the atoms share the space.", "Our own script averages the atoms' charges, and gives any maximum of the density on a bond between two like atoms of a non-metal or metalloid to those atoms.", "Electrons between the atoms, as in an electride, count as an atom's unless the density has a maximum there.", "The values leave out spin–orbit coupling."], "structure": {"cell": {"a": 9.287, "c": 11.389}, "sites": [["Pd", "9d", 0.5, 0, 0.5], ["Au", "3b", 0, 0, 0.5], ["Sb", "6c", 0, 0, 0.1255], ["Sb", "18f", 0.0012, 0.2565, 0.6277]], "relaxed_in": "r²SCAN", "starting_structure": "a calculated one from the Materials Project"}, "values": {"mean_charges_e": {"Pd": -0.53, "Au": -0.7, "Sb": 0.29}, "charges_of_unlike_sites_e": {"Sb1": 0.24, "Sb2": 0.3}, "mean_basin_volumes_Å3": {"Pd": 19.9, "Au": 23.7, "Sb": 25.0}}, "ground_state": {"method": "r²SCAN", "program": "our DFT code", "energy_above_hull_meV_per_atom": 0, "magnetic_order": "none"}, "run_times": {"this_property": ["Our DFT code, r²SCAN single point with Bader charges (12 atoms, 324 k-points): 14 s on 16 vCPUs (AMD EPYC)."]}}